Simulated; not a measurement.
{"formula": "CdSc2S4", "space_group": "Fd-3m", "property": "relaxed structure and ground state", "method": {"name": "MS2", "program": "VASP 6.6.1", "in_general": "The crystal is relaxed with density functional theory in VASP, a plane-wave PAW code, using MS2, a meta-GGA functional, with spin. DFT starts from a learned potential's guess (PET-MAD or PET-OMat) where that lies near the starting structure, and from the starting structure too where the guess goes far. A few collinear magnetic orders are tried wherever a moment survives, and the relaxation keeps the starting symmetry unless such an order lowers it. All this is at 0 K, for perfectly ordered crystals, without zero-point energy, spin–orbit coupling, a Hubbard U or long-range dispersion forces. VASP gives the energies, forces and stresses, and our own optimiser moves the atoms and the cell, with the stress corrected for the finite cutoff. In our tests, runs on one structure settled in states up to 0.17 eV per atom apart, and volumes were up to 8% too small."}, "structure": {"origin_choice": 2, "cell": {"a": 10.768}, "sites": [["Cd", "8a", 0.125, 0.125, 0.125], ["Sc", "16d", 0.5, 0.5, 0.5], ["S", "32e", 0.2602, 0.2602, 0.2602]], "relaxed_in": "MS2", "starting_structure": "a calculated one from the Materials Project", "before_relaxation": {"space_group": "Fd-3m", "origin_choice": 2, "cell": {"a": 10.79}, "sites": [["Cd", "8a", 0.125, 0.125, 0.125], ["Sc", "16d", 0.5, 0.5, 0.5], ["S", "32e", 0.2603, 0.2603, 0.2603]]}}, "values": {"volume_Å3_per_atom": 22.3, "density_g_per_cm3": 3.52, "formation_energy_eV_per_atom": -1.71, "band_gap_eV": 1.36, "least_direct_gap_eV": 1.36, "magnetic_order": "none"}, "notes_on_the_results": {"notes": ["Relaxed CdSc₂S₄: space group Fd-3m, 14 atoms in the primitive cell, 22.30 Å³ per atom, 3.52 g/cm³", "Neighbours: Cd has 4 S at 2.52 Å [CdS₄ tetrahedron]. Sc has 6 S at 2.59 Å [ScS₆ octahedron, angles 85 to 95°]. S has 1 Cd at 2.52 Å and 3 Sc at 2.59 Å. The shortest Sc–Sc distance is 3.81 Å.", "Formation energy: −1.710 eV per atom, from hcp Cd (space group P6_3/mmc), hcp Sc (space group P6_3/mmc, ferromagnetic in MS2, unlike the real metal) and orthorhombic S₈ (space group Fddd).", "Magnetism: no moments survive from a start with parallel spins.", "Band gap (MS2): 1.36 eV, direct, at Γ."]}, "run_times": {"this_calculation": ["VASP, MS2 single point, 2 runs (14 atoms): 3.6 min (16 k-points, spin-polarised, light settings) and 4.6 min (4×4×4 k-mesh) on 4 vCPUs.", "The learned potential PET-OMat, finite-difference Hessian to precondition DFT's relaxation (14 atoms): 13 s on 4 vCPUs (Intel Xeon).", "VASP, MS2 relaxation (14 atoms, 16 k-points, 3 steps): 2.9 min on 16 vCPUs (AMD EPYC).", "VASP, MS2 single point with band energies (14 atoms, 3×3×3 k-mesh, bands at 22 k-points): 11 min on 4 vCPUs (AMD EPYC).", "Together these used 2.0 vCPU-hours."]}}